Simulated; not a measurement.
{"subject": "Diffusion of one Cl adatom on Pd(100)", "series": ["Adatoms on Pd(100), in which the adatom changes", "Cl adatoms on metals' fcc (100) faces, in which the substrate's metal changes"], "substrate": "The cell has Pd₈₀ and one adatom, in 10.96 × 10.96 Å at 90°, and is 23.2 Å high. It was cut from the fcc crystal (a = 3.875 Å in PBEsol), with close-packed rows along x, and its lowest 32 atoms are held. The clean slab was relaxed in each semilocal method, also from one random shake, which found nothing lower by over 0.02 eV. No other reconstruction was tried, whatever the real face does.", "method": {"PBEsol": "Plane-wave PAW in the DFT code, with a cutoff of 420 eV (the middle of a smooth one), 3 × 3 k-points centred on Γ, Gaussian smearing of 0.15 eV extrapolated to zero, and a dipole correction. Sites and saddles were run without spin, unless a test of each found a lower magnetic state. Each site and saddle is converged to 0.03 eV/Å on DFT's own forces, and each saddle's DFT curvature along its path is negative or nearly zero, unless a doubt says otherwise. Forces had an SCF tolerance of 1e-6 eV an atom, which is looser than the default. Each energy had the default, and the program's search for lower electronic states. In a magnetic slab that search keeps the order of the slab's moments.", "r²SCAN+rVV10": "Converged in the same way at its own lattice constant (+0.4%), with a cutoff of 450 eV. Its points began at PBEsol's, and it had no search of its own for other sites or paths.", "RPBE": "Converged in the same way at its own lattice constant (+2.7%), with a cutoff of 420 eV. Its points began at PBEsol's, and it had no search of its own for other sites or paths.", "search": "The learned potential PET-MAD-S v1.6.0 and then PET-OMAD-S v1.0.0, corrected to this case's 9 PBEsol points, proposed the structures. From 5 unlike places it found 1 site and traced 1 path between sites. Exchange with the surface's atoms isn't covered. Every energy here is DFT's, but which sites a saddle joins, and the stability of each point in other directions, rest on that corrected potential.", "left_out": "The energies have no zero-point or thermal part, and no spin–orbit coupling. The cell is neutral, and the surface has no defects but those named."}, "known_errors": ["Against 87 measured barriers on flat faces, mostly of metals, r²SCAN+rVV10's median error is 26% (0.08 eV), more often too high than too low, which misses our mark of 20%. Between cases that share an adatom or a substrate and differ by over 0.1 eV, it has the right order in 169 of 186 pairs, with a mean error of 47% of the mean difference. The measurements have errors too, and those of different laboratories sometimes differ severalfold. On the 67 that all three have, the median errors are 25% in r²SCAN+rVV10, 26% in PBEsol and 19% in RPBE.", "Against 26 measured adsorption energies of metal atoms, nearly all on metals, r²SCAN+rVV10's median error is 26% (0.53 eV; always guessing the measured median gives 15%), and it binds too strongly in 21. That misses our mark of 10%.", "A harder search from other starts, begun on another potential, was made for 24 random cases of this sort. It changed none of 31 barriers by over 0.03 eV, and 2 more had a value in only one of the searches. Rearranged structures are only met by chance, and it met one over 0.1 eV below the usual search's lowest in 1 of those cases. In one its lowest site was 1.6 eV (20%) higher.", "In 15 random cases on flat metals, two more layers with a finer k-mesh and more vacuum changed barriers by a mean of 0.01 eV (2% of their mean size) and at most 0.03 eV, and adsorption energies by a mean of 0.04 eV (1% or less of their mean size) and at most 0.14 eV. In 1 case the larger cell gave no barrier. In one more the two cells' lowest sites were unlike structures, 2.8 eV apart.", "In 11 random cases on flat metals, a wider cell changed barriers by a mean of 0.01 eV (3% of their mean size) and at most 0.07 eV, and adsorption energies by a mean of 0.04 eV (1% of their mean size) and at most 0.11 eV. In one more the two cells' lowest sites were unlike structures, 1.1 eV apart."], "meanings": "An adsorption energy is from the clean slab and the free atom, and is negative where the atom binds. A barrier for hopping is the highest saddle on the lowest route that was found from the adatom's lowest site to a copy of it, less that site's energy. A structure counts as rearranged, and not as a site, if an atom of the slab has left its place, or if the adatom lies over 2 Å below where it would touch the slab from above (by covalent radii).", "doubts": ["Some of these results are doubtful; see the notes after them."], "energies_eV": {"barrier for hopping, in the easiest direction": {"PBEsol": 0.245, "r²SCAN+rVV10": 0.202, "RPBE": 0.064}, "adsorption energy": {"PBEsol": -3.809, "r²SCAN+rVV10": -3.716, "RPBE": -2.897}}, "agreement_between_methods": ["The barrier for hopping spans 0.181 eV among these 3 methods, or 106% of their mean size.", "The adsorption energy spans 0.912 eV among these 3 methods, or 26% of their mean size.", "They agree on the sign of each energy that more than one of them gives."], "rates_per_second": {"about": "At 25, 100, 250 and 400 °C, for crossing one copy of that saddle from the site that its barrier counts from, by transition-state theory with no tunnelling or recrossing. Every method takes PBEsol's prefactors, which treat the adatom alone, on a held slab, as a quantum harmonic oscillator. The prefactors haven't been checked against measurements, and an error of 0.1 eV in a barrier changes a rate 49-fold at 25 °C and 5.6-fold at 400 °C.", "hopping, in the easiest direction": {"prefactor": "2.0e12, 2.0e12, 2.0e12, 2.1e12 (from vibrations of 3.9, 3.9 and 5.7 THz at the site, and 5.6 and 7.6 THz across the saddle)", "note": "The barrier is under 3 kT from 25 °C in RPBE. The motion is then no longer by separate hops, and the rate is only a scale.", "PBEsol": "1.4e8, 9.9e8, 8.9e9, 3.0e10", "r²SCAN+rVV10": "7.7e8, 3.8e9, 2.3e10, 6.3e10", "RPBE": "1.7e11, 2.8e11, 4.9e11, 6.8e11", "fastest_over_slowest": "1.1e3, 2.8e2, 55, 23"}}, "routes_in_PBEsol": {"barrier for hopping, in the easiest direction": "Routes of this height span the whole plane. On the corrected potential one of them has 1 move, of 2.7 Å, and advances by (0.0, 2.7) Å."}, "sites_and_saddles_in_PBEsol": {"lowest site": {"place": "a fourfold hollow", "nearest_neighbours_A": "4 Pd at 2.46", "height_over_the_clean_slab's_outermost_atom_A": 1.48, "most_displaced_atom_of_the_slab": "Pd, by 0.07 Å", "adatom's_Bader_charge_e": -0.34, "adatom's_Hirshfeld_moment_muB": 0.0, "change_in_the_work_function_eV": -0.02, "atoms_around_the_adatom_A": "Cl 0.00 0.00 0.00; Pd 1.41 1.41 -1.44; Pd 1.41 -1.41 -1.44; Pd -1.41 1.41 -1.44; Pd -1.41 -1.41 -1.44; Pd 0.00 0.00 -3.39"}, "saddle of the hop": {"energy_over_the_lowest_site_eV": 0.245, "place": "a bridge", "nearest_neighbours_A": "2 Pd at 2.32", "height_over_the_clean_slab's_outermost_atom_A": 1.89, "most_displaced_atom_of_the_slab": "Pd, by 0.11 Å", "adatom's_Bader_charge_e": -0.36, "adatom's_Hirshfeld_moment_muB": 0.0, "change_in_the_work_function_eV": 0.12, "adatom's_rough_share_of_the_motion_along_the_path": 0.97, "atoms_around_the_adatom_A": "Cl 0.00 0.00 0.00; Pd -1.45 0.00 -1.81; Pd 1.45 0.00 -1.81; Pd -1.38 -2.76 -1.89; Pd 1.38 -2.76 -1.89; Pd -1.38 2.76 -1.89; Pd 1.38 2.76 -1.89; Pd 0.00 -1.36 -3.77; Pd 0.00 1.37 -3.77"}}, "clean_surface": {"work_function_eV": {"PBEsol": 5.24, "r²SCAN+rVV10": 5.14, "RPBE": 4.89}, "top_layer's_d_band_centre_from_the_Fermi_level_eV": {"PBEsol": {"Pd": -1.73}}, "largest_Hirshfeld_moment_of_an_atom_muB": {"PBEsol": 0.0, "r²SCAN+rVV10": 0.47, "RPBE": 0.32}}, "free_atom": {"moment_muB": {"PBEsol": 1.0, "r²SCAN+rVV10": 1.0, "RPBE": 1.0}}, "notes_on_the_results": {"doubts": ["The clean slab is magnetic in r²SCAN+rVV10 (up to 0.47 μB on an atom) and RPBE (up to 0.32 μB on an atom), but not in PBEsol. That magnetism may be an error of the functional, which its values then carry."]}, "run_times": ["r²SCAN+rVV10 relaxation of a bulk metal in the DFT code (1 atoms): 9 s on 8 vCPUs (AMD EPYC).", "r²SCAN+rVV10 relaxation of a clean slab (80 atoms): 1,175 s on 16 vCPUs (AMD EPYC).", "PBEsol relaxation of a bulk metal in the DFT code (1 atoms): 7 s on 8 vCPUs (AMD EPYC).", "PBEsol relaxation of a clean slab, 2 runs (80 atoms): 53 to 284 s each on 16 vCPUs (AMD EPYC).", "search for sites and paths on the learned potential PET-MAD-S v1.6.0 (81 atoms): 69 s on 8 vCPUs (AMD EPYC).", "PBEsol single points that steer the search in the DFT code (81 atoms): 124 s on 16 vCPUs (AMD EPYC).", "search for sites and paths on the learned potential PET-OMAD-S v1.0.0, corrected to the DFT points so far, 5 runs (81 atoms): 51 to 138 s each on 8 vCPUs (AMD EPYC).", "PBEsol points that settle a minimum, and its search for lower states, in the DFT code (81 atoms): 272 s on 16 vCPUs (AMD EPYC).", "PBEsol points that settle a saddle, and its search for lower states, in the DFT code (81 atoms): 303 s on 16 vCPUs (AMD EPYC).", "PBEsol single point of a clean slab, with the search for lower states, in the DFT code (80 atoms): 264 s on 16 vCPUs (AMD EPYC).", "PBEsol states of a free atom in the DFT code (1 atoms): 29 s on 8 vCPUs (AMD EPYC).", "PBEsol single points for the adatom's vibrations in the DFT code, 2 runs (81 atoms): 132 to 225 s each on 16 vCPUs (AMD EPYC).", "r²SCAN+rVV10 single point of a clean slab, with the search for lower states, in the DFT code (80 atoms): 378 s on 16 vCPUs (AMD EPYC).", "r²SCAN+rVV10 states of a free atom in the DFT code (1 atoms): 175 s on 8 vCPUs (AMD EPYC).", "r²SCAN+rVV10 points that settle a minimum, and its search for lower states, in the DFT code (81 atoms): 325 s on 16 vCPUs (AMD EPYC).", "r²SCAN+rVV10 points that settle a saddle, and its search for lower states, in the DFT code (81 atoms): 457 s on 16 vCPUs (AMD EPYC).", "RPBE relaxation of a bulk metal in the DFT code (1 atoms): 12 s on 8 vCPUs (AMD EPYC).", "RPBE relaxation of a clean slab, 2 runs (80 atoms): 61 to 484 s each on 16 vCPUs (AMD EPYC).", "RPBE single point of a clean slab, with the search for lower states, in the DFT code (80 atoms): 442 s on 16 vCPUs (AMD EPYC).", "RPBE states of a free atom in the DFT code (1 atoms): 31 s on 8 vCPUs (AMD EPYC).", "RPBE points that settle a minimum, and its search for lower states, in the DFT code (81 atoms): 350 s on 16 vCPUs (AMD EPYC).", "RPBE points that settle a saddle, and its search for lower states, in the DFT code (81 atoms): 448 s on 16 vCPUs (AMD EPYC)."]}